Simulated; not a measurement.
{"formula": "AgInCr2O8·2H2O", "space_group": "P-1", "property": "band gap", "method": {"name": "HSE06, without phonons or spin–orbit coupling, but for the values that name the coupling", "program": "dft", "known_error": "We have no test on chromates, and in our tests on 35 oxides of other early transition metals with wide gaps, HSE06 lay 1.0 eV above the measured edge of absorption on average."}, "notes": ["The chromate ion also absorbs light below this gap, by an excitation within the ion, so the gap is no edge of absorption.", "Coordinates of k are in the reciprocal axes of the conventional cell."], "structure": {"cell": {"a": 5.628, "b": 6.046, "c": 7.355, "alpha": 111.15, "beta": 89.72, "gamma": 117.82}, "sites": [["Ag", "1a", 0, 0, 0], ["In", "1b", 0, 0, 0.5], ["Cr", "2i", 0.4018, 0.7681, 0.1833], ["O", "2i", 0.1949, 0.4268, 0.5644], ["O", "2i", 0.251, 0.0749, 0.7584], ["O", "2i", 0.2692, 0.49, 0.2211], ["O", "2i", 0.2947, 0.978, 0.3217], ["O", "2i", 0.3126, 0.6954, 0.9539], ["H", "2i", 0.2528, 0.4965, 0.4612], ["H", "2i", 0.2744, 0.5668, 0.7005]], "relaxed_in": "r²SCAN", "starting_structure": "a calculated one from the Open Quantum Materials Database"}, "values": {"band_gap_eV": 2.77, "gap_type": "direct", "valence_top_at": "zone-boundary point k = (0.5, 0, 0)", "conduction_bottom_at": "zone-boundary point k = (0.5, 0, 0)", "least_direct_gap_eV": 2.77, "band_gap_with_spin_orbit_eV": 2.74}, "ground_state": {"method": "r²SCAN", "program": "dft", "energy_above_hull_meV_per_atom": 0, "band_gap_eV": 1.62, "magnetic_order": "none"}, "notes_on_the_results": {"notes": ["The valence bands are as high at the zone-boundary point k = (0.5, 0, −0.5), to within 0.01 eV.", "The gap with spin–orbit coupling is HSE06's, less the 0.03 eV that the coupling takes from the gap in r²SCAN on this structure."]}, "run_times": {"this_property": ["HSE06 single point with band energies (18 atoms, 48 k-points, bands at 6 k-points): 17 s on 16 vCPUs (AMD EPYC).", "r²SCAN+SOC single point with band energies (18 atoms, 48 k-points, with a search for the band edges over many further k-points): 10 s on 16 vCPUs (AMD EPYC).", "Together these used 7.2 vCPU-minutes.", "Of these, the runs added for a study of the band edges with spin–orbit coupling (methods run: r²SCAN+SOC) used 2.7 vCPU-minutes.", "A calculation may also rest on runs that weren't added for it."]}}